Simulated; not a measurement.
{"formula": "C7H9BO3", "space_group": "P2_1/c", "property": "electric field gradients and quadrupole couplings", "method": {"name": "r²SCAN+rVV10", "program": "dft", "known_error": "In our tests on 74 crystals, 83 quadrupole couplings of various elements lay typically 10% from the measured ones, and within 25% four times in five, though small ones can be far off."}, "notes": ["The gradients are for atoms at rest. Vzz is the tensor's principal value of largest size. A coupling is the size of eQVzz/h, for the isotope's tabulated quadrupole moment Q (Stone, IAEA, INDC(NDS)-0833, 2021). A site's number counts its element's sites in the structure's order.", "Our tests had no ²H. Where water or a CH₃, NH₃ or NH₄ group turns, a measured coupling is an average, and can be far smaller.", "The remaining notes are on the crystal's structure and ground state.", "In a crystal of molecules, the gap in r²SCAN+rVV10 was typically 35 to 45% narrower than by G₀W₀ in our tests."], "caution": "The crystal's structure or ground state is in some doubt; see the notes after the results.", "structure": {"cell": {"a": 10.546, "b": 4.973, "c": 14.004, "beta": 113.33}, "sites": [["C", "4e", 0.0346, 0.2493, 0.102], ["C", "4e", 0.157, 0.2154, 0.3179], ["C", "4e", 0.1843, 0.0267, 0.2546], ["C", "4e", 0.2225, 0.1912, 0.4253], ["C", "4e", 0.275, 0.6856, 0.7999], ["C", "4e", 0.3132, 0.5199, 0.9727], ["C", "4e", 0.3372, 0.7076, 0.9068], ["H", "4e", -0.0015, 0.2208, 0.0184], ["H", "4e", 0.0535, 0.7461, 0.3756], ["H", "4e", 0.0874, 0.0569, 0.6238], ["H", "4e", 0.0871, 0.119, 0.7842], ["H", "4e", 0.2009, 0.1575, 0.9729], ["H", "4e", 0.2948, 0.6677, 0.2503], ["H", "4e", 0.3788, 0.1665, 0.1301], ["H", "4e", 0.4067, 0.6251, 0.4402], ["H", "4e", 0.4949, 0.6983, 0.7074], ["B", "4e", 0.3858, 0.5531, 0.0926], ["O", "4e", 0.1269, 0.0326, 0.149], ["O", "4e", 0.397, 0.1544, 0.6608], ["O", "4e", 0.4374, 0.7004, 0.6325]], "relaxed_in": "r²SCAN+rVV10", "starting_structure": "a measured one from the Crystallography Open Database"}, "values": {"sites": {"C1": {"Vzz_1e21_V_per_m2": 4.52, "asymmetry": 0.09}, "C2": {"Vzz_1e21_V_per_m2": 1.91, "asymmetry": 0.29}, "C3": {"Vzz_1e21_V_per_m2": -3.72, "asymmetry": 0.05}, "C4": {"Vzz_1e21_V_per_m2": 3.15, "asymmetry": 0.2}, "C5": {"Vzz_1e21_V_per_m2": 2.2, "asymmetry": 0.36}, "C6": {"Vzz_1e21_V_per_m2": 2.89, "asymmetry": 0.54}, "C7": {"Vzz_1e21_V_per_m2": 3.45, "asymmetry": 0.04}, "H1": {"Vzz_1e21_V_per_m2": 2.75, "asymmetry": 0.1, "isotope": "2H", "quadrupole_coupling_size_MHz": 0.19, "highest_NQR_line_MHz": 0.147}, "H2": {"Vzz_1e21_V_per_m2": 2.68, "asymmetry": 0.08, "isotope": "2H", "quadrupole_coupling_size_MHz": 0.185, "highest_NQR_line_MHz": 0.143}, "H3": {"Vzz_1e21_V_per_m2": 2.68, "asymmetry": 0.08, "isotope": "2H", "quadrupole_coupling_size_MHz": 0.185, "highest_NQR_line_MHz": 0.143}, "H4": {"Vzz_1e21_V_per_m2": 2.92, "asymmetry": 0.09, "isotope": "2H", "quadrupole_coupling_size_MHz": 0.202, "highest_NQR_line_MHz": 0.156}, "H5": {"Vzz_1e21_V_per_m2": 2.83, "asymmetry": 0.07, "isotope": "2H", "quadrupole_coupling_size_MHz": 0.195, "highest_NQR_line_MHz": 0.15}, "H6": {"Vzz_1e21_V_per_m2": 2.88, "asymmetry": 0.06, "isotope": "2H", "quadrupole_coupling_size_MHz": 0.199, "highest_NQR_line_MHz": 0.152}, "H7": {"Vzz_1e21_V_per_m2": 3.7, "asymmetry": 0.09, "isotope": "2H", "quadrupole_coupling_size_MHz": 0.256, "highest_NQR_line_MHz": 0.197}, "H8": {"Vzz_1e21_V_per_m2": 2.85, "asymmetry": 0.04, "isotope": "2H", "quadrupole_coupling_size_MHz": 0.197, "highest_NQR_line_MHz": 0.15}, "H9": {"Vzz_1e21_V_per_m2": 3.32, "asymmetry": 0.09, "isotope": "2H", "quadrupole_coupling_size_MHz": 0.23, "highest_NQR_line_MHz": 0.177}, "B": {"Vzz_1e21_V_per_m2": 3.06, "asymmetry": 0.47, "Vzz_axis": "at 90° to its shortest bond (to O)", "isotope": "11B", "quadrupole_coupling_size_MHz": 3.0, "highest_NQR_line_MHz": 1.55}, "O1": {"Vzz_1e21_V_per_m2": 17.0, "asymmetry": 0.72, "isotope": "17O", "quadrupole_coupling_size_MHz": 10.5, "highest_NQR_line_MHz": 2.92}, "O2": {"Vzz_1e21_V_per_m2": 10.8, "asymmetry": 0.45, "isotope": "17O", "quadrupole_coupling_size_MHz": 6.69, "highest_NQR_line_MHz": 1.94}, "O3": {"Vzz_1e21_V_per_m2": 10.2, "asymmetry": 0.33, "isotope": "17O", "quadrupole_coupling_size_MHz": 6.32, "highest_NQR_line_MHz": 1.86}}}, "ground_state": {"method": "r²SCAN+rVV10", "program": "dft", "energy_above_hull_meV_per_atom": 189, "magnetic_order": "none"}, "notes_on_the_results": {"notes": ["By Löwdin's projections, B's p orbital along the axis of Vzz holds 0.48 electrons, and the two across it 0.66 each on average. These counts move charge from anions to cations, so they compare only between sites with like neighbours, and to about 0.03 electron. In our tests an imbalance of under 0.2 electron followed the gradient poorly.", "The remaining notes are on the crystal's structure and ground state.", "Its volume ends 9% smaller and its cell's a ends 6% shorter than in the measured structure from which it began. The calculation leaves out thermal and zero-point expansion."]}, "run_times": {"this_property": ["r²SCAN+rVV10 single point with electric field gradients (80 atoms, 60 k-points): 24 s on 16 vCPUs (AMD EPYC).", "r²SCAN+rVV10 single point (80 atoms, 60 k-points): 40 s on 16 vCPUs (AMD EPYC).", "Together these used 17 vCPU-minutes."]}}